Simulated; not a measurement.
{"formula": "Ag3Cu3P2S8", "space_group": "P1", "property": "point defect", "of": {"defect": "Sr on Ag's site", "site": ["Ag", "1a", 0, 0, 0]}, "method": {"name": "r²SCAN supercell at one k-point, searched from several starting structures in PBEsol, corrected for its size, and set against HSE06's band edges", "program": "VASP 6.6.1, with our DFT code for the band edges and the permittivity, and pydefect 0.10.1 for the correction", "known_error": "Twenty donors' levels were 0.15 eV from measured ones on average, but the seven deeper than 0.1 eV were 0.4 off and the worst 1.4; formation energies were 0.5 eV off for Schottky and Frenkel pairs, nearly all in halides, and a like calculation of neutral oxygen vacancies was 0.8 eV off."}, "notes": ["This Sr has its usual valence at a charge of +1, so at −1 the last electrons may be trapped on the host's atoms beside it. Only the nearest neighbours are listed, so longer bonds may be left out.", "The remaining notes are on the crystal's structure and ground state.", "r²SCAN puts Cu's and Ag's filled d levels too high, so such a compound's gap is typically 0.6 to 1.1 eV too narrow, and can close."], "caution": "Some of these results are doubtful; see the notes after them.", "values": {"host_band_gap_eV": 2.33, "stable_charges": [1, -1], "further_charges_may_be_stable": true, "transition_levels": [{"charges": "+1/-1", "above_valence_band_eV": 1.74, "below_conduction_band_eV": 0.59}], "formation_energy_with_fermi_level_at_valence_band_top_eV": {"+1": 0.56, "-1": 4.04}, "formation_energy_with_fermi_level_in_mid_gap_eV": 1.72, "growth_for_these_energies": {"favours_the_defect": "most", "chemical_potentials_from_elements_at_0_K_eV": {"Sr": -5.15, "Ag": -0.18}, "in_equilibrium_with": ["the phases into which the crystal would decompose, in its place", "solid Ag₃PS₄ from the Materials Project", "solid Ag₇PS₆ from the Materials Project", "solid Sr₂P₂S₆ from the Materials Project"]}}, "structure": {"cell": {"a": 6.261, "b": 6.365, "c": 7.705, "alpha": 89.59, "beta": 89.63, "gamma": 89.48}, "sites": [["Ag", "1a", 0, 0, 0], ["Ag", "1a", 0.0079, 0.474, 0.7398], ["Ag", "1a", 0.4834, 0.2983, 0.4914], ["Cu", "1a", 0.0023, 0.4863, 0.2464], ["Cu", "1a", 0.4877, 0.8577, 0.7512], ["Cu", "1a", 0.494, 0.8416, 0.2468], ["P", "1a", 0.4944, 0.3482, 0.0019], ["P", "1a", 0.9805, 0.974, 0.4919], ["S", "1a", 0.313, 0.9351, 0.4967], ["S", "1a", 0.3624, 0.5026, 0.2161], ["S", "1a", 0.4001, 0.0326, 1.0012], ["S", "1a", 0.4005, 0.5022, 0.7772], ["S", "1a", 0.821, 0.363, 0.0141], ["S", "1a", 0.8521, 0.8471, 0.7159], ["S", "1a", 0.859, 0.8161, 0.278], ["S", "1a", 0.8894, 0.2846, 0.4752]], "relaxed_in": "r²SCAN", "starting_structure": "a calculated one from the Materials Project"}, "ground_state": {"method": "r²SCAN", "program": "our DFT code", "energy_above_hull_meV_per_atom": 6, "magnetic_order": "none"}, "notes_on_the_results": {"notes": ["Charges from +1 to −1 were calculated, in a supercell of 64 atoms whose images lie 11.8 Å apart. There, at one mean-value k-point, away from Γ, VASP relaxed 14 defect structures with PBEsol, and then, with r²SCAN, the best at each charge that the defect held. A relaxation stops, often at its first step in the second functional, once it is predicted to gain under 4 meV more in the first or 8 meV in the second, and that gain is counted. One that runs out of steps may have up to 50 meV left. The size correction (after Kumagai and Oba) uses a static permittivity of 9.3 to 9.9 by axis. Of three sites it is on the one that is lowest at a charge of +1, by 0.01 and 0.49 eV in PBEsol. Its other charges were started only there, and on another site its levels may differ.", "Aligned by the mean electrostatic potential, HSE06's valence-band top lies 0.65 eV below r²SCAN's, and its conduction-band bottom 0.22 eV above r²SCAN's, whose gap is 1.47 eV with the supercell's settings. Unless it is said below, a deep level stays put while those edges move, so its depth changes by that edge's shift.", "The level (+1/−1) takes more than one electron at once, but there the charge 0 lies 0.03 eV higher with its electron self-trapped (and its self-interaction taken out), so near that a negative U isn't shown.", "At a charge of +1, it has 5 S at 2.84 to 3.33 Å and 1 Cu at 3.37 Å, where Ag had 4 S at 2.52 to 2.59 Å, and lies 0.7 Å off the site. At a charge of −1, it has 5 S at 2.89 to 3.21 Å, 1 P at 2.94 Å and 3 Cu at 3.44 to 3.47 Å, where Ag had 4 S at 2.52 to 2.59 Å and 1 Cu at 3.64 Å, and lies 1.0 Å off the site, and one S atom has moved 1.1 Å away from the defect's site.", "These energies put the crystal 6 meV per atom above its competing phases of other formulas, which is within the functional's error, so it is taken as level with them, which narrows the chemical potentials' range or fixes them.", "The following capture's numbers are only for information, and aren't settled, since one of its two states is never stable. At a charge of 0 the defect can capture a hole from the valence-band top, which frees 1.77 eV. The atoms then move, by 9.9 amu^½ Å in mass-weighted distance, and give 0.67 eV to phonons, so the emission peaks at 1.10 eV. By the forces that set off that motion, the phonons' mean energy is 21 meV, and so the Huang–Rhys factor is 33. That makes the band 0.28 eV wide at half its height in the cold, and 0.45 eV at 300 K. The two states' parabolas cross 0.45 eV up, which is the classical barrier to capture without light. Any error in HSE06's gap passes into these energies. This capture is at the level (+1/0), 1.77 eV above the valence-band top and 0.56 eV below the conduction-band bottom. That isn't among the levels above, since the state at a charge of 0 misses being stable by 0.03 eV where it comes nearest. In that state the electron traps itself. 22% of its orbital is on one S, with 20% on one P, 14% in all on two more S and 7% on one Cu nearby. The first S's bond to P, of 2.10 Å, lengthens by 0.45 Å, its 2 bonds to Cu, of 2.26 to 2.29 Å, shorten by 0.05 Å, its bond to Ag, of 2.54 Å, shortens by 0.07 Å, and its bond to Sr, of 3.74 Å, shortens by 0.74 Å. The S moves 0.43 Å relative to those neighbours.", "With the Fermi level at the valence-band top, the formation energy is 2.33 eV at a charge of 0. By these runs that charge is never stable.", "The supercell's shape and volume were held, and the strain around this Sr reaches its images, so the formation energies may be too high or too low."]}, "run_times": {"this_property": ["Our DFT code, r²SCAN single point (16 atoms, 36 k-points): 21 s on 4 vCPUs (AMD EPYC).", "Our DFT code, HSE06 single point with band energies (16 atoms, 54 k-points, bands at 4 k-points): 3.0 min on 32 vCPUs (AMD EPYC).", "Our DFT code, r²SCAN single point with band energies (16 atoms, 64 k-points, bands at 4 k-points): 13 s on 16 vCPUs (AMD EPYC).", "Our DFT code, r²SCAN DFPT Γ-point phonons, permittivity and Born charges with their ground state (16 atoms, 54 k-points, further k-points of its own for the field's response): 3.4 min on 16 vCPUs (AMD EPYC).", "pydefect, finite-size charge corrections, 20 runs: 2 to 3 s each on 4 vCPUs (Intel Xeon), summing to 43 s.", "Its runs, timed or not, include those on the perfect crystal, and any on an element, but not those behind its hull of competing phases."]}}